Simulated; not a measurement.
{"film": "amorphous In–Zn oxide (In:Zn = 1:2)", "defect": "one N in place of an O", "series": "N atoms in place of O in amorphous In–Zn oxide (In:Zn = 1:2), from site to site", "method": "Plane-wave PAW DFT in our DFT code, at the one k-point (¼, ¼, ¼) and at the film's own fixed lattice. r²SCAN found the structures, with the middle of a smooth cutoff at 330 eV in the searches and then at 540 eV. HSE06, DD-PBE0 and HISS are single points at those structures, at 510 eV. DD-PBE0 has 1/ε∞ = 0.249 of exact exchange, by the film's calculated ε∞, and HISS is a double range-separated hybrid. An even number of electrons was relaxed without spin, and then tested for a lower magnetic state in r²SCAN, but not in the hybrids. \"HSE06, relaxed\" is no single point, but has each structure converged again in HSE06. At each charge DFT relaxed starting structures about the site. Where a first round of those gave a form of the wanted sort, with an even number of electrons, a learned potential proposed more. The lowest form of that sort was taken, which needn't be the lowest in the cell. Where hops were searched, it then settled, step by step, into any lower minimum that it reaches with its charge kept, either over less than 0.2 eV or, if that minimum is no hop away, by a way no higher than its lowest hop. The film wasn't annealed about it. At −1 it's the ion N³⁻ at the chosen O's site, or within 2.5 Å of it. At 0 that N has one hole, and at +1 it's bonded to a neighbouring O, wherever the two then lie. A lone N with two holes, or one that is bonded to several O, wasn't searched. A single hole counts as trapped if two atoms have at least 0.45 of its spin in r²SCAN, by Hirshfeld's moments. r²SCAN tends to spread a hole, and to distort the film too little about it. It may find none where a hybrid would, and the hybrids' single points may bind one too weakly. That, or a missed form, would make the correlation energy U too low. A formation energy has the Fermi level at the same method's conduction edge, counts N from ½N₂ and O from ½O₂ at rest, and has Kumagai and Oba's correction for a charge's images. A level (q/q′) is the Fermi level at which those charges' lowest forms tie. Unless they say otherwise, levels are counted from the same method's conduction edge in the perfect cell, with its atoms at rest, so a positive one is in the band. The valence edge is that cell's highest filled level, and a level under it means that the holes would rather be in the band. Two charges' forms may lie at different places, and what is calculated from both then includes the energy of that move. The edges are from a 2×2×2 mesh through Γ. Electrons that spread over more than a quarter of the atoms are the band's, and give no value. Atoms' charges and spins, lengths and harmonic wavenumbers are r²SCAN's, the last with all but the defect's own atoms held. A free energy adds the ideal gases, those atoms' modes and an O₂'s spin states, less the chosen O's three modes for each O of the film that those atoms include or replace, and no other change in the film's vibrations or edges. To see whether the glass itself had relaxed, each of r²SCAN's forms was undone and relaxed, which can miss a gain. A form one hop away wasn't, and may include one. It's the end of a hop that was recorded, and others may end lower. In, Ga and Zn count as bonded to O, F or N within 2.65, 2.35 and 2.5 Å, and to Cl within 0.35 more. Two anions are bonded within 2.1 Å, or 2.3 with Cl. A metal's count of O leaves out an added O₂. Its bond to O is broken or made if it passes that length by 0.15 Å on both sides. Coordinates are in Å from the middle of the defect's anions, or from the O that has most of a lone hole, as are a form's distances to the chosen site and to other forms. The film's change leaves out any atom that is added or taken out, with its bonds.", "film's_making": "The film is modelled by 7 cubic, periodic and stoichiometric cells of 156 atoms, with no surface and no hydrogen of their own. A learned potential cooled each from a melt, at 10 K/ps from 1,900 to 700 K, at no pressure. 1 more of this film's cells was dropped for beginning to crystallise. r²SCAN relaxed the cells to zero pressure, though a cube keeps a shear stress of about 1 GPa, and aged them: it put a vacancy (neutral, and +2) or a proton at each O, or a hydride beside each metal atom, relaxed, undid that and relaxed again, and kept any form that was over 0.04 eV lower with no O–O or metal–metal bond. A wider search can still find lower ones. A sputtered or ALD film isn't made so, and its structure may differ.", "known_errors": "At 30 sites of ten such defects in three compositions, r²SCAN's search was repeated with up to twice the starts and other random shakes. Of their 55 forms, 51 kept their energy within 0.05 eV. The other four differed by 0.3 to 0.5 eV (20 to 35% of r²SCAN's mean gap), two each way, so a search can miss a lower form. In cells four times as large, relaxed again in r²SCAN at the lower cutoff and with no new search, 55 formation energies moved by 0.13 eV, and 39 levels by 0.12 (root mean squares; both about 9% of that gap). Those of charged added O, of two holes and of two trapped electrons moved by up to 0.5. At the same structures, 16 r²SCAN levels differed in VASP by 0.04 eV, and 47 formation energies by 0.08 (root mean squares; 3 and 6% of that gap). From each method's conduction edge, 27 two-electron levels of added O, and of N, F or Cl in an O's place, lay on average 0.60 eV higher in r²SCAN than in the RPA with G₀W₀'s edge, and 0.42 higher in HSE06 (20 and 14% of G₀W₀'s gap). DD-PBE0's and HISS's differed from the RPA's by 2 and 4% of it (root mean squares).", "lab_check": "No energy or level of this defect in an amorphous film was compared with a measurement, so those and their trends with composition are unchecked. In crystals, the enthalpies of making Zn₃N₂, GaN and InN from their metals' oxides and N₂, with O₂ given off, were compared with measured ones, at 298 K and with r²SCAN's harmonic modes. HSE06's were 8% too low (0.39 eV for each N; a root mean square), which misses our bar of 0.2 eV, DD-PBE0's 8%, r²SCAN's 6% and HISS's 3%. HSE06's changes between metals were off by 22% of the measured changes, within our bar of 50%. In crystalline ZnO, the (0/−1) level's depth under the conduction edge was compared with a measured optical threshold. HSE06's was 45% too shallow (0.95 eV), which misses our bar of 0.3 eV, r²SCAN's 72%, DD-PBE0's 30% and HISS's 27%, though a threshold can overstate a level's depth. There HSE06 puts most of the neutral form's hole on N, as is observed. The level's change between oxides is unchecked. HSE06's gap of amorphous InGaZnO₄ is 21% under measured ones, and DD-PBE0's and HISS's are 8 to 9% over.", "cell": {"atoms": "In24 Zn48 O84", "side_Å": 12.48, "film's_density_g/cm³": 6.17}, "site": "cell 5, site 111 (InZn3), an O that was chosen at random, apart from its cell's others", "that_O_in_the_perfect_film": {"its_metals_(and_how_many_O_each_has)": "Zn at 1.92 Å (4 O), Zn at 1.99 Å (4 O), Zn at 2.06 Å (4 O), In at 2.28 Å (6 O)", "Bader_charge_e": -1.29, "electron's_potential_energy_over_the_mean_at_O_eV": -0.21, "atoms_within_3.5_Å_of_it_xyz": "O 0.00 0.00 0.00; Zn -0.70 -0.15 1.78; Zn 0.68 -1.88 -0.02; Zn 1.75 0.85 -0.68; In -1.15 1.79 -0.81; O -1.57 0.18 -2.37; O 0.88 2.40 -1.45; O 2.32 1.57 1.02; O -1.05 2.70 1.16; O 2.31 -1.86 1.05; In 0.07 -0.90 -3.02; O 1.02 -2.35 -1.90; O 0.06 -1.61 2.89; O -0.75 -3.31 0.04; O -2.49 0.07 2.34; Zn 2.98 -0.14 1.76; O 3.16 -0.13 -1.50"}, "cell's_gap_eV": {"r²SCAN": 0.97, "HSE06": 2.05, "DD-PBE0": 2.73, "HISS": 2.95, "HSE06, relaxed": 2.1}, "calculated_static_permittivity_in_the_correction": 14.1, "charges": [{"charge": "+1", "starting_structures": "33", "it_is": "N bonded to an O", "bonds": ["O–N at 1.548 Å"], "its_anions": [{"atom": "O", "its_metals_(and_how_many_O_each_has)": "Zn at 2.05 Å (4 O), Zn at 2.05 Å (4 O), In at 2.16 Å (5 O)", "Bader_charge_e": -0.92}, {"atom": "N", "its_metals_(and_how_many_O_each_has)": "Zn at 1.95 Å (3 O), Zn at 2.00 Å (3 O), In at 2.26 Å (5 O)", "Bader_charge_e": -0.86}], "from_the_chosen_site_Å": 1.13, "film's_change": {"furthest_move": "O by 1.12 Å", "move_over_0.5_Å": "3 O and 1 Zn", "bonds_broken": "3 Zn–O", "bonds_made": "2 Zn–O"}, "atoms_within_3.5_Å_xyz": "O 0.63 0.35 0.28; N -0.63 -0.35 -0.28; Zn -1.59 -0.78 1.35; Zn 1.50 0.86 -1.49; Zn -0.14 -2.27 -0.57; Zn 2.05 -0.80 1.22; In 0.13 1.98 1.62; In -1.90 1.25 -1.25; O 0.15 2.12 -1.88; O 1.45 -2.50 0.54; O -1.90 2.21 0.73; O -0.98 0.71 2.82; O 2.43 -0.67 -2.07; O -0.79 -2.22 2.46", "its_own_atoms'_wavenumbers_cm⁻¹": [705, 594, 514, 453, 412, 312], "formation_energy_eV": {"r²SCAN": 4.24, "HSE06": 4.34, "DD-PBE0": 4.65, "HISS": 4.86, "HSE06, relaxed": 4.37}, "of_which_the_images'_correction_in_r²SCAN_eV": 0.1, "to_add_for_a_free_energy_eV": {"against": "1 bar of N₂ and 0.2 bar of O₂", "100 °C": -0.04}}, {"charge": "0", "starting_structures": "8, of which 1 shared their charge with a band, or had no bond to hold it", "its_anions": [{"atom": "N", "its_metals_(and_how_many_O_each_has)": "Zn at 1.92 Å (2 O), Zn at 2.01 Å (3 O), Zn at 2.14 Å (3 O), In at 2.26 Å (5 O)", "Bader_charge_e": -1.19, "spin": 0.68}], "atoms_with_at_least_0.1_of_the_hole's_spin": [{"atom": "N", "its_metals_(and_how_many_O_each_has)": "Zn at 1.92 Å (2 O), Zn at 2.01 Å (3 O), Zn at 2.14 Å (3 O), In at 2.26 Å (5 O)", "Bader_charge_e": -1.19, "spin": 0.68, "is_the_defect's_own_atom": true}, {"atom": "O", "its_metals_(and_how_many_O_each_has)": "Zn at 1.91 Å (3 O), Zn at 1.92 Å (4 O), In at 2.01 Å (5 O)", "Bader_charge_e": -1.23, "spin": 0.14, "from_the_first_Å": 2.52, "is_the_defect's_own_atom": false}], "from_the_chosen_site_Å": 0.29, "film's_change": {"furthest_move": "O by 0.87 Å", "move_over_0.5_Å": "3 O", "bonds_broken": "3 Zn–O", "bonds_made": "2 Zn–O"}, "atoms_within_3.5_Å_xyz": "N 0.00 0.00 0.00; Zn -0.70 -0.24 1.77; Zn 0.87 -1.80 0.14; Zn 1.84 0.95 -0.53; In -1.00 1.95 -0.55; O 1.78 1.14 1.37; O -1.45 0.32 -2.22; In 0.20 -0.80 -2.74; O 1.04 2.56 -1.23; O 1.20 -2.31 -1.74; O -0.60 -3.23 0.24; O 2.44 -1.82 1.27; O -0.91 2.81 1.50; O 0.14 -1.45 3.08", "formation_energy_eV": {"r²SCAN": 4.2, "HSE06": 4.34, "DD-PBE0": 4.34, "HISS": 4.48, "HSE06, relaxed": 4.34}}, {"charge": "−1", "starting_structures": "25", "it_is": "a nitride ion", "its_anions": [{"atom": "N", "its_metals_(and_how_many_O_each_has)": "Zn at 1.89 Å (2 O), Zn at 1.98 Å (3 O), Zn at 2.00 Å (3 O), In at 2.21 Å (5 O)", "Bader_charge_e": -1.54}], "from_the_chosen_site_Å": 0.24, "film's_change": {"furthest_move": "O by 0.53 Å", "move_over_0.5_Å": "1 O", "bonds_broken": "1 Zn–O", "bonds_made": "1 Zn–O"}, "atoms_within_3.5_Å_xyz": "N 0.00 0.00 0.00; Zn -0.80 -0.27 1.69; Zn 0.76 -1.83 0.15; Zn 1.73 0.89 -0.43; In -1.08 1.84 -0.59; In 0.09 -0.80 -2.59; O -1.62 0.30 -2.29; O 0.97 2.52 -1.27; O 2.32 1.67 1.27; O 1.13 -2.37 -1.72; O 2.37 -1.79 1.28; O -0.99 2.76 1.47; O -0.69 -3.29 0.23; O 0.05 -1.48 3.06; O 3.21 -0.05 -1.24", "its_own_atoms'_wavenumbers_cm⁻¹": [606, 544, 366], "highest_filled_Kohn–Sham_level,_where_it's_over_the_valence_edge_and_lies_at_the_defect,_from_the_conduction_edge_eV": {"r²SCAN": -0.39, "HSE06": -1.29, "DD-PBE0": -1.96, "HISS": -2.06, "HSE06, relaxed": -1.28}, "formation_energy_eV": {"r²SCAN": 4.09, "HSE06": 3.96, "DD-PBE0": 3.67, "HISS": 3.87, "HSE06, relaxed": 3.93}, "of_which_the_images'_correction_in_r²SCAN_eV": 0.09, "to_add_for_a_free_energy_eV": {"against": "1 bar of N₂ and 0.2 bar of O₂"}}], "between_the_charges'_forms_in_r²SCAN_Å": {"+1 and 0": 1.4, "+1 and −1": 1.3, "0 and −1": 0.1}, "levels_from_the_conduction_edge_eV": {"(+1/−1)": {"r²SCAN": -0.07, "HSE06": -0.19, "DD-PBE0": -0.49, "HISS": -0.5, "HSE06, relaxed": -0.22}, "(+1/0)": {"r²SCAN": -0.04, "HSE06": -0.01, "DD-PBE0": -0.31, "HISS": -0.38, "HSE06, relaxed": -0.03}, "(0/−1)": {"r²SCAN": -0.11, "HSE06": -0.38, "DD-PBE0": -0.67, "HISS": -0.61, "HSE06, relaxed": -0.41}}, "those_levels_over_the_valence_edge_eV": {"(+1/−1)": {"r²SCAN": 0.89, "HSE06": 1.86, "DD-PBE0": 2.24, "HISS": 2.45, "HSE06, relaxed": 1.88}, "(+1/0)": {"r²SCAN": 0.93, "HSE06": 2.04, "DD-PBE0": 2.42, "HISS": 2.57, "HSE06, relaxed": 2.07}, "(0/−1)": {"r²SCAN": 0.86, "HSE06": 1.67, "DD-PBE0": 2.06, "HISS": 2.34, "HSE06, relaxed": 1.69}}, "correlation_energy_U,_the_second_electron's_level_less_the_first's_eV": {"r²SCAN": -0.06, "HSE06": -0.37, "DD-PBE0": -0.36, "HISS": -0.23, "HSE06, relaxed": -0.38}, "stablest_of_these_charges_at_the_conduction_edge,_before_any_hop": {"r²SCAN": "−1", "HSE06": "−1", "DD-PBE0": "−1", "HISS": "−1", "HSE06, relaxed": "−1"}, "those_methods_agree_on_it": true, "formation_energy_of_this_site's_bare_vacancy,_before_any_settling_elsewhere,_by_charge_eV": {"+2": {"r²SCAN": 2.55, "HSE06": 2.8, "DD-PBE0": 3.41, "HISS": 3.89, "HSE06, relaxed": 2.88}, "0": {"r²SCAN": 3.32, "HSE06": 3.2, "DD-PBE0": 3.22, "HISS": 3.6, "HSE06, relaxed": 3.2}}, "energy_of_filling_it_from_½N₂,_with_electrons_at_the_conduction_edge_eV": {"from charge 0 to −1": {"r²SCAN": 0.77, "HSE06": 0.76, "DD-PBE0": 0.45, "HISS": 0.27, "HSE06, relaxed": 0.73}, "from charge +2 to −1": {"r²SCAN": 1.54, "HSE06": 1.16, "DD-PBE0": 0.26, "HISS": -0.02, "HSE06, relaxed": 1.05}}, "note_on_the_runs": "A run of rough relaxations has up to four, with the time of all and the steps of the longest.", "run_times": ["rough r²SCAN relaxations of a search, in our DFT code, 39 runs (156 atoms): 72 to 1,777 s each on 4 vCPUs (AMD EPYC, Intel Xeon).", "relaxations with a learned potential, and not DFT, 2 runs (156 atoms): 7 s each on one shared H100.", "r²SCAN relaxation and single point, in our DFT code, 3 runs (156 atoms): 150 to 311 s each on 8 vCPUs (AMD EPYC).", "single points in HSE06, DD-PBE0, HISS, with the search for lower states, in our DFT code, 3 runs (156 atoms): 48 to 81 s each on one H100.", "HSE06 relaxation and single point, in our DFT code, 3 runs (156 atoms): 21 to 39 s each on one H100.", "r²SCAN force constants by finite differences, in our DFT code, 3 runs (156 atoms): 130 to 411 s each on 8 vCPUs (AMD EPYC, Intel Xeon).", "the molecule N₂ in each method, with its modes, in our DFT code (2 atoms): 270 s on 8 vCPUs (AMD EPYC).", "the molecule O₂ in each method, in our DFT code (2 atoms): 65 s on one H200.", "rough r²SCAN relaxations of a search, in our DFT code (156 atoms): 45 s on 8 vCPUs (AMD EPYC).", "r²SCAN relaxation and single point, in our DFT code (156 atoms): 11 s on one H200.", "single points in HSE06, DD-PBE0, HISS, with the search for lower states, in our DFT code (156 atoms): 35 s on one H200.", "HSE06 relaxation and single point, in our DFT code (156 atoms): 19 s on one H200.", "single points in r²SCAN, HSE06, DD-PBE0, HISS, with the search for lower states, in our DFT code (156 atoms): 94 s on one H200.", "single points in HSE06, with the search for lower states, in our DFT code (156 atoms): 32 s on one H200."]}